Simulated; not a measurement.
{"formula": "Ac2NpN2Te2", "space_group": "C2/m", "property": "relaxed structure and formation energy", "method": {"name": "r²SCAN+rVV10", "program": "dft", "known_error": "On compounds of Pa to Cm in our tests, with or without rVV10, it missed over 50 measured formation enthalpies by 0.07 to 0.08 eV per atom and 147 volumes by 2.2% on average."}, "notes": ["A learned potential took the relaxation's first steps, and DFT finished it. No distortion of lower symmetry was looked for, except any that an order of spins or orbitals brings, so the crystal may be unstable against one.", "The values with spin–orbit coupling rest on a further run, with no atom moved and the spins started along c. All the others leave it out. With Pa to Cm we haven't tested the coupling's effect on the formation energy against measurement, and it can differ much between functionals and between programs.", "The hull is built from a list of measured and predicted phases of these elements, in the same method. Most of those were relaxed by a learned potential and then loosely by DFT, which in a few left the potential's cell as it was.", "In our tests the cohesive energies of Th to Cm missed by up to 1 eV per atom.", "Our list of phases has no other structure of this formula, so none was compared.", "A partly filled 5f shell has several states in r²SCAN, and a calculation can end in one that is up to 0.1 eV per atom above the lowest, with another gap and another ranking of the magnetic orders.", "The moments on neptunium are the spins alone, without the orbital moment, which opposes the spin and is usually as large or larger. The real moments on neptunium, and their order, may be quite different, or they may vanish.", "Actinium and neptunium have no stable isotopes, so this crystal is radioactive.", "Its two gaps alone don't show whether spin–orbit coupling has inverted the bands.", "With spin–orbit coupling a gap in r²SCAN+rVV10 is usually too narrow, unless the bands are inverted, so it needn't be nearer the real one than the gap without.", "r²SCAN+rVV10 can choose the wrong magnetic order, or give one to a crystal that really has none."], "structure": {"cell": {"a": 12.685, "b": 4.269, "c": 8.024, "beta": 121.89}, "sites": [["Ac", "4i", 0.1949, 0, 0.759], ["Np", "2a", 0, 0, 0], ["N", "4i", 0.1819, 0, 0.0692], ["Te", "4i", 0.4347, 0, 0.667]], "relaxed_in": "r²SCAN+rVV10", "before_relaxation": {"source": "a calculated one from the Alexandria database", "space_group": "C2/m", "cell": {"a": 12.659, "b": 4.262, "c": 8.054, "beta": 121.77}, "sites": [["Ac", "4i", 0.1946, 0, 0.7571], ["Np", "2a", 0, 0, 0], ["N", "4i", 0.1796, 0, 0.0672], ["Te", "4i", 0.4359, 0, 0.6681]]}}, "values": {"formation_energy_eV_per_atom": -1.834, "energy_above_hull_meV_per_atom": 0, "cohesive_energy_eV_per_atom": 5.72, "band_gap_eV": 0.25, "gap_is_direct": true, "least_direct_gap_eV": 0.25, "density_g_per_cm3": 8.77, "volume_Å3_per_atom": 26.35, "magnetic_order": "antiferromagnetic", "kind_of_order_is_decided_in_this_method": true, "net_moment_μB_per_formula_unit": 0.0, "formation_energy_with_spin_orbit_eV_per_atom": -1.821, "band_gap_with_spin_orbit_eV": 0.07, "dimensions_of_bonding": 3, "is_polar": false, "nearest_neighbours_Å": {"Np–N": 2.07, "Ac–N": 2.57, "Np–Te": 3.17}, "neighbours": {"Ac": "3 N (2 at 2.57 and 1 at 2.58 Å) and 5 Te (1 at 3.49, 2 at 3.61 and 2 at 3.66 Å)", "Np": "2 N at 2.07 Å (180° apart) and 4 Te at 3.17 Å [NpN₂Te₄ octahedron, uneven bonds, angles 85 to 95°]", "N": "1 Np at 2.07 Å and 3 Ac (2 at 2.57 and 1 at 2.58 Å)", "Te": "2 Np at 3.17 Å (85° apart) and 5 Ac (1 at 3.49, 2 at 3.61 and 2 at 3.66 Å)"}, "shortest_distances_of_other_pairs_Å": {"Ac–Np": 3.86, "Ac–Ac": 3.97}, "lowest_mixture_of_other_formulas": [{"formula": "Ac4N2Te3", "space_group": "Pnma", "share_of_atoms": 0.643, "formation_energy_eV_per_atom": -1.861, "structure_is_by_analogy": true}, {"formula": "Np2N2Te", "space_group": "I4/mmm", "share_of_atoms": 0.357, "formation_energy_eV_per_atom": -1.65, "structure_is_by_analogy": true}], "energy_above_that_mixture_meV_per_atom": -49}, "notes_on_the_results": {"notes": ["Through its 3 N and 5 Te, Ac shares faces with 3 Ac and 1 Np, edges with 6 Ac and 3 Np, and corners with 4 Ac and 4 Np. Through its 2 N and 4 Te, Np shares faces with 2 Ac, edges with 6 Ac and 2 Np, and corners with 8 Ac.", "The formation energy is relative to fcc Ac, α-Np, N₂ molecules and trigonal Te.", "Its gap is called direct or indirect in the zone of the magnetic cell, which is twice as large as the crystal's primitive cell and folds its bands. r²SCAN puts the filled 5f levels of neptunium too high and the empty ones too low, so the real gap may be much wider than r²SCAN's."]}, "run_times": {"relaxation_and_ground_state": ["The learned potential PET-OMat, first guess at the structure, which DFT may not use (7 atoms): 9 s on 4 vCPUs (AMD EPYC).", "r²SCAN+rVV10 single point, 2 runs (7 atoms): 65 s (192 k-points, light settings) and 79 s (60 k-points, spin-polarised) on 4 vCPUs.", "r²SCAN+rVV10 single point, 12 runs (spin-polarised): from 16 s (7 atoms, 240 k-points, light settings) to 2.5 min (14 atoms, 288 k-points) on 16 vCPUs, summing to 10 min.", "r²SCAN+rVV10 relaxation (7 atoms, 225 k-points, spin-polarised, 10 steps): 3.7 min on 16 vCPUs (AMD EPYC).", "r²SCAN+rVV10 single point with band energies, 3 runs (14 atoms, spin-polarised): from 55 s (36 k-points, bands at 10 k-points) to 2.3 min (288 k-points, bands at 146 k-points) on 16 vCPUs (AMD EPYC), summing to 4.9 min.", "r²SCAN+rVV10+SOC single point with band energies, 2 runs (14 atoms, 36 k-points): 3.8 min (bands at 10 k-points) and 11 min (with a search for the band edges over many further k-points) on 16 vCPUs (AMD EPYC).", "Together these used 9.0 vCPU-hours."]}}